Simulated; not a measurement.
{"formula": "Ba2Sr6Cu3Co5O24", "space_group": "P2", "property": "relaxed structure and formation energy", "method": {"name": "r²SCAN+U (U = 2.3 eV on Co)", "program": "dft", "known_error": "On oxides and halides with a U in our tests, it missed measured formation enthalpies by 0.03 eV per atom and volumes by 1% on average. Its competing phases and elements may have used any of our builds. Put on one zero, their energies agreed within 0.13 meV per atom in nine of ten, but about one magnetic run in fifty ended in another state."}, "notes": ["DFT took every step of the relaxation. No distortion of lower symmetry was looked for, except any that an order of spins or orbitals brings, so the crystal may be unstable against one.", "The hull is built from a list of measured and predicted phases of these elements, in the same method. Most of those were relaxed by a learned potential and then loosely by DFT, which in a few left the potential's cell as it was.", "The energies of the metals with a U, and of O₂, F₂ and Cl₂, each have a shift that is fitted to measured formation enthalpies.", "The states at the Fermi level are averaged over about 0.1 eV.", "A label such as Sr1 counts that element's sites, in the structure's order.", "r²SCAN binds monovalent Cu in oxides too weakly against divalent Cu and the metal, by about 0.1 eV for each Cu atom in our test against measurement. So it makes Cu₂O unstable against CuO and Cu, though the real one is stable.", "r²SCAN+U can choose the wrong magnetic order, or give one to a crystal that really has none."], "caution": "Some of these results are doubtful; see the notes after them.", "values": {"formation_energy_eV_per_atom": -1.754, "energy_above_hull_meV_per_atom": 120, "band_gap_eV": 0.0, "states_at_fermi_level_per_eV_per_atom": 0.4, "unenhanced_sommerfeld_coefficient_mJ_per_K2_per_mol_of_atoms": 0.94, "density_g_per_cm3": 5.99, "volume_Å3_per_atom": 11.56, "magnetic_order": "ferrimagnetic", "kind_of_order_is_decided_in_this_method": false, "net_moment_μB_per_formula_unit": 15.61, "dimensions_of_bonding": 3, "is_polar": true, "nearest_neighbours_Å": {"Co–O": 1.79, "Cu–O": 1.93, "Sr–O": 2.64, "Ba–O": 2.71}, "neighbours": {"Ba": "12 O at 2.71 to 2.80 Å [BaO₁₂ cuboctahedron]", "Sr1 and Sr2": "12 O at 2.64 to 2.77 Å [SrO₁₂ cuboctahedron]", "Sr3": "12 O at 2.71 to 2.81 Å [SrO₁₂ cuboctahedron]", "Cu1, Cu2 and Cu3": "6 O at 1.93 to 2.01 Å [CuO₆ octahedron]", "Co1, Co3, Co4 and Co5": "6 O at 1.79 to 2.01 Å [CoO₆ octahedron, uneven bonds]", "Co2": "6 O at 1.81 to 2.10 Å [CoO₆ octahedron, uneven bonds]", "O1": "2 Cu at 1.96 Å (180° apart), 2 Ba at 2.71 Å and 2 Sr at 2.72 Å", "O2": "2 Cu at 1.94 Å (180° apart) and 4 Sr (2 at 2.71 and 2 at 2.72 Å)", "O3": "1 Cu at 1.93 Å, 1 Co at 1.93 Å (Cu–O–Co 180°) and 4 Sr at 2.72 Å", "O4": "1 Cu at 1.95 Å, 1 Co at 1.98 Å (Cu–O–Co 180°), 2 Ba at 2.72 Å and 2 Sr at 2.72 Å", "O5 and O7": "2 Co at 1.95 to 1.98 Å (180° apart), 2 Sr at 2.73 Å and 2 Ba at 2.73 Å", "O6 and O8": "2 Co at 1.92 to 1.95 Å (180° apart) and 4 Sr at 2.73 to 2.74 Å", "O9, O12, O13 and O14": "1 Cu at 1.93 to 2.01 Å, 1 Co at 1.81 to 1.95 Å (Cu–O–Co 177 to 178°), 3 Sr at 2.68 to 2.79 Å and 1 Ba at 2.78 to 2.80 Å", "O10": "2 Cu at 1.94 Å (176° apart), 3 Sr (1 at 2.64, 1 at 2.68 and 1 at 2.71 Å) and 1 Ba at 2.78 Å", "O11 and O16": "2 Co at 1.81 to 2.01 Å (178 to 179° apart), 3 Sr at 2.67 to 2.81 Å and 1 Ba at 2.77 to 2.79 Å", "O15": "2 Co at 1.79 and 2.10 Å (178° apart), 3 Sr (1 at 2.71, 1 at 2.76 and 1 at 2.77 Å) and 1 Ba at 2.80 Å"}, "shortest_distances_of_other_pairs_Å": {"Sr–Cu": 3.31, "Sr–Co": 3.32, "Ba–Cu": 3.33, "Ba–Co": 3.36, "Sr–Sr": 3.79, "Ba–Sr": 3.8, "Cu–Co": 3.82, "Co–Co": 3.82, "Cu–Cu": 3.87}, "lowest_mixture_of_other_formulas": [{"formula": "SrCu2O4", "space_group": "I4_1/a", "share_of_atoms": 0.263, "formation_energy_eV_per_atom": -1.552, "structure_is_by_analogy": true}, {"formula": "BaCoO3", "space_group": "P6_3/mmc", "share_of_atoms": 0.25, "formation_energy_eV_per_atom": -1.956, "structure_is_from": "the Materials Project"}, {"formula": "Sr6Co5O15", "space_group": "R3", "share_of_atoms": 0.177, "formation_energy_eV_per_atom": -2.112, "structure_is_from": "the Materials Project"}, {"formula": "SrO2", "space_group": "C2/c", "share_of_atoms": 0.174, "formation_energy_eV_per_atom": -2.196, "structure_is_from": "OQMD"}, {"formula": "SrCo3O6", "space_group": "C2", "share_of_atoms": 0.136, "formation_energy_eV_per_atom": -1.619, "structure_is_by_analogy": true}], "energy_above_that_mixture_meV_per_atom": 120, "lower_form_from_a_second_start": {"space_group": "P2", "cell": {"a": 7.834, "b": 7.698, "c": 7.707, "beta": 90.05}, "sites": [["Ba", "2e", 0.2457, 0.0007, 0.249], ["Sr", "2e", 0.2415, 0.5049, 0.247], ["Sr", "2e", 0.2425, 0.5045, 0.7521], ["Sr", "2e", 0.2414, 0.9989, 0.7522], ["Cu", "1a", 0, 0.2532, 0], ["Cu", "1a", 0, 0.7507, 0], ["Cu", "1b", 0, 0.752, 0.5], ["Co", "1b", 0, 0.2563, 0.5], ["Co", "1c", 0.5, 0.2537, 0], ["Co", "1c", 0.5, 0.7487, 0], ["Co", "1d", 0.5, 0.2564, 0.5], ["Co", "1d", 0.5, 0.7506, 0.5], ["O", "1a", 0, 0.0021, 0], ["O", "1a", 0, 0.5018, 0], ["O", "1b", 0, 0.5007, 0.5], ["O", "1b", 0, 1.0059, 0.5], ["O", "1c", 0.5, 0.0211, 0], ["O", "1c", 0.5, 0.4849, 0], ["O", "1d", 0.5, -0.0176, 0.5], ["O", "1d", 0.5, 0.5201, 0.5], ["O", "2e", -0.0001, 0.2578, 0.7477], ["O", "2e", 0.0023, 0.7447, 0.7499], ["O", "2e", 0.2404, 0.2573, 0.5038], ["O", "2e", 0.2454, 0.7465, 0.5065], ["O", "2e", 0.2456, 0.7455, 0.9955], ["O", "2e", 0.2461, 0.2576, 0.992], ["O", "2e", 0.499, 0.2567, 0.7298], ["O", "2e", 0.4985, 0.7478, 0.7686]]}}, "structure": {"cell": {"a": 7.637, "b": 7.794, "c": 7.772, "beta": 90.02}, "sites": [["Ba", "2e", 0.2483, 0.0002, 0.2499], ["Sr", "2e", 0.2477, 0.5059, 0.2494], ["Sr", "2e", 0.2492, 0.5053, 0.7504], ["Sr", "2e", 0.2487, 0.9978, 0.7502], ["Cu", "1a", 0, 0.2537, 0], ["Cu", "1a", 0, 0.7508, 0], ["Cu", "1b", 0, 0.7519, 0.5], ["Co", "1b", 0, 0.2567, 0.5], ["Co", "1c", 0.5, 0.2537, 0], ["Co", "1c", 0.5, 0.7496, 0], ["Co", "1d", 0.5, 0.2545, 0.5], ["Co", "1d", 0.5, 0.7501, 0.5], ["O", "1a", 0, 0.002, 0], ["O", "1a", 0, 0.5025, 0], ["O", "1b", 0, 0.5044, 0.5], ["O", "1b", 0, 1.0022, 0.5], ["O", "1c", 0.5, -0.0005, 0], ["O", "1c", 0.5, 0.5037, 0], ["O", "1d", 0.5, 0.0008, 0.5], ["O", "1d", 0.5, 0.5032, 0.5], ["O", "2e", 0.0062, 0.258, 0.7513], ["O", "2e", 0.0055, 0.7447, 0.7499], ["O", "2e", 0.2371, 0.2573, 0.499], ["O", "2e", 0.2598, 0.748, 0.5028], ["O", "2e", 0.2589, 0.7472, 0.9971], ["O", "2e", 0.2635, 0.257, 0.9982], ["O", "2e", 0.4957, 0.2559, 0.7297], ["O", "2e", 0.4981, 0.7453, 0.7514]], "relaxed_in": "r²SCAN+U (U = 2.3 eV on Co)", "before_relaxation": {"source": "a calculated one from the Materials Project", "space_group": "P2", "cell": {"a": 7.77, "b": 7.9, "c": 7.891, "beta": 90.07}, "sites": [["Ba", "2e", 0.2484, 0, 0.2502], ["Sr", "2e", 0.248, 0.5059, 0.2501], ["Sr", "2e", 0.2491, 0.5054, 0.7498], ["Sr", "2e", 0.2493, 0.9975, 0.7498], ["Cu", "1a", 0, 0.2534, 0], ["Cu", "1a", 0, 0.751, 0], ["Cu", "1b", 0, 0.7526, 0.5], ["Co", "1b", 0, 0.2587, 0.5], ["Co", "1c", 0.5, 0.254, 0], ["Co", "1c", 0.5, 0.7491, 0], ["Co", "1d", 0.5, 0.2547, 0.5], ["Co", "1d", 0.5, 0.7498, 0.5], ["O", "1a", 0, 0.0019, 0], ["O", "1a", 0, 0.5022, 0], ["O", "1b", 0, 0.5063, 0.5], ["O", "1b", 0, 0.9991, 0.5], ["O", "1c", 0.5, 0.0033, 0], ["O", "1c", 0.5, 0.5002, 0], ["O", "1d", 0.5, 0.0025, 0.5], ["O", "1d", 0.5, 0.502, 0.5], ["O", "2e", 0.0047, 0.2596, 0.7519], ["O", "2e", 0.0062, 0.7406, 0.7505], ["O", "2e", 0.2329, 0.2575, 0.5002], ["O", "2e", 0.2602, 0.7473, 0.503], ["O", "2e", 0.261, 0.7465, 0.9969], ["O", "2e", 0.2658, 0.2578, 0.9968], ["O", "2e", 0.4977, 0.2571, 0.7288], ["O", "2e", 0.499, 0.7434, 0.7494]]}}, "notes_on_the_results": {"notes": ["A second start reached a lower form with another magnetic state, so the kind of order isn't decided.", "Through its 12 O, Ba shares faces with 6 Sr, 3 Cu and 5 Co, and corners with 4 Ba and 8 Sr. Through its 12 O, Sr1 shares faces with 2 Ba, 4 Sr, 3 Cu and 5 Co, and corners with 12 Sr. Through its 12 O, Sr2 shares faces with 6 Sr, 3 Cu and 5 Co, and corners with 8 Ba and 4 Sr. Through its 12 O, Sr3 shares faces with 4 Ba, 2 Sr, 3 Cu and 5 Co, and corners with 12 Sr. Through their 6 O, Cu1 and Cu3 each share faces with 2 Ba and 6 Sr, and corners with 2 Cu (Cu–O–Cu 176 to 180°) and 4 Co. Through its 6 O, Cu2 shares faces with 2 Ba and 6 Sr, and corners with 4 Cu (Cu–O–Cu 176 to 180°) and 2 Co. Through its 6 O, Co1 shares faces with 2 Ba and 6 Sr, and corners with 4 Cu and 2 Co (Co–O–Co 179°). Through their 6 O, Co2, Co3 and Co5 each share faces with 2 Ba and 6 Sr, and corners with 2 Cu and 4 Co (Co–O–Co 178 to 180°). Through its 6 O, Co4 shares faces with 2 Ba and 6 Sr, and corners with 6 Co (Co–O–Co 178 to 180°).", "Started from a learned potential's guess instead, DFT relaxes the crystal into another form, with space group P2 and 11.62 Å³ per atom, which is 5 meV per atom lower, and which the energy above the hull doesn't count. That form is antiferromagnetic, with moments of up to 2.65 μB within atomic spheres.", "Neighbours in that form: Ba has 12 O at 2.72 to 2.81 Å [BaO₁₂ cuboctahedron]. Sr1 and Sr3 have 12 O at 2.66 to 2.84 Å [SrO₁₂ cuboctahedron]. Sr2 has 12 O at 2.64 to 2.80 Å [SrO₁₂ cuboctahedron]. Cu1, Cu2 and Cu3 have 6 O at 1.91 to 1.95 Å [CuO₆ octahedron]. Co1 has 6 O (3 at 1.88, 2 at 1.91 and 1 at 1.93 Å) [CoO₆ octahedron]. Co2, Co3 and Co5 have 6 O at 1.77 to 2.10 Å [CoO₆ octahedron, uneven bonds]. Co4 has 6 O (2 at 1.77, 3 at 2.03 and 1 at 2.11 Å, the nearest two 180° apart) [CoO₆ octahedron, uneven bonds]. O1 has 2 Cu at 1.93 Å (180° apart), 2 Sr at 2.69 Å and 2 Ba at 2.72 Å. O2 has 2 Cu at 1.91 and 1.92 Å (180° apart) and 4 Sr (2 at 2.68 and 2 at 2.70 Å). O3 has 1 Co at 1.88 Å, 1 Cu at 1.93 Å (Co–O–Cu 180°) and 4 Sr at 2.72 Å. O4 has 1 Co at 1.93 Å, 1 Cu at 1.95 Å (Co–O–Cu 180°), 2 Sr at 2.71 Å and 2 Ba at 2.73 Å. O5 and O7 have 2 Co (1 at 1.78 to 1.79 and 1 at 2.10 to 2.11 Å) (180° apart), 2 Ba at 2.77 to 2.78 Å and 2 Sr at 2.79 to 2.81 Å. O6 and O8 have 2 Co (1 at 1.77 to 1.78 and 1 at 2.03 Å) (180° apart) and 4 Sr at 2.78 to 2.81 Å. O9, O12, O13 and O14 have 1 Co at 1.91 to 2.00 Å, 1 Cu at 1.92 to 1.94 Å (Co–O–Cu 176 to 179°), 3 Sr at 2.64 to 2.75 Å and 1 Ba at 2.76 to 2.80 Å. O10 has 2 Cu at 1.93 Å (177° apart), 3 Sr (1 at 2.64, 1 at 2.66 and 1 at 2.71 Å) and 1 Ba at 2.77 Å. O11 has 2 Co at 1.88 and 2.03 Å (178° apart), 3 Sr (1 at 2.70, 1 at 2.75 and 1 at 2.76 Å) and 1 Ba at 2.79 Å. O15 and O16 have 2 Co (1 at 1.77 to 1.78 and 1 at 2.07 to 2.08 Å) (179° apart), 3 Sr at 2.75 to 2.84 Å and 1 Ba at 2.80 to 2.81 Å. The shortest Sr–Cu distance is 3.28 Å, Sr–Co 3.32 Å, Ba–Cu 3.33 Å, Ba–Co 3.37 Å, Sr–Sr 3.79 Å, Co–Co 3.80 Å, Cu–Co 3.82 Å, Ba–Sr 3.82 Å and Cu–Cu 3.83 Å.", "The other values and the later notes are of the crystal, and not of that form.", "The formation energy is relative to bcc Ba, fcc Sr (ferromagnetic in r²SCAN, unlike the real metal; the moments lower that metal by about 8 meV per Sr atom), fcc Cu, Co's fitted energy and O₂'s fitted energy.", "The SrO₂ in the mixture lies 9 meV per atom below a measured form, which is in space group I4/mmm (COD 1010114).", "No other structure of this formula was found to lie lower.", "Occupations of the d shells' natural orbitals, out of 1 for each spin, with U = 2.3 eV on Co: Co1, majority 1.00 × 3, 0.94, 0.85 and minority 0.53, 0.46, 0.40, 0.39, 0.33; Co2, majority 1.00 × 3, 0.95, 0.84 and minority 0.99, 0.44, 0.30, 0.26, 0.19; Co3, majority 1.00 × 3, 0.84, 0.81 and minority 1.00, 0.48, 0.29, 0.28, 0.27; Co4, majority 1.00 × 3, 0.90, 0.78 and minority 0.98, 0.42, 0.36, 0.30, 0.22. Other sites are left out.", "The electrons with a U may settle in several states, and this is the lowest that a search found in this cell.", "The crystal comes out as a metal with its U, which suits insulators: a U favours moments, and an order of charges or orbitals that would open a gap can be missed."]}, "run_times": {"relaxation_and_ground_state": ["The learned potential PET-OMat, first guess at the structure, which DFT may not use (40 atoms): 10 s on 4 vCPUs (Intel Xeon).", "r²SCAN+U single point, 119 runs: from 15 s (40 atoms, 16 k-points, spin-polarised, light settings) to 12 min (80 atoms, 100 k-points, spin-polarised) on 16 vCPUs, summing to 2.9 h.", "r²SCAN+U search for the lowest filling of the orbitals, 3 runs (spin-polarised, light settings): from 84 s (80 atoms, 4 k-points) to 12 min (40 atoms, 8 k-points) on 16 vCPUs (Intel Xeon), summing to 19 min.", "r²SCAN+U search for the lowest filling of the orbitals (40 atoms, 8 k-points, spin-polarised, light settings): 4.9 min on 4 vCPUs (Intel Xeon).", "r²SCAN+U relaxation, 7 runs: from 2.0 min (40 atoms, 90 k-points, spin-polarised, 6 steps) to 25 min (80 atoms, 48 k-points, spin-polarised, 6 steps) on 16 vCPUs, summing to 72 min.", "r²SCAN+U single point, 14 runs (spin-polarised, light settings): from 65 s to 22 min (both of those: 40 atoms, 48 k-points) on 16 vCPUs, summing to 78 min.", "r²SCAN+U single point with band energies (40 atoms, 200 k-points, bands at 134 k-points, spin-polarised): 7.7 min on 16 vCPUs (Intel Xeon).", "Together these used 94 vCPU-hours."]}}